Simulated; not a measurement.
{"material": "amorphous SiO₂/largely crystalline HfO₂ with an oxide layer of 75% Pb and 25% Ce", "family": "dipole layers between amorphous silica and largely crystalline hafnia", "design": {"dopant": "Pb", "codopant": "Ce", "share": 25}, "added_cations_1e14_per_cm2": {"Ce": 1.81, "Pb": 5.44}, "method": "Learned potentials made this structure. NEP89 quenched the two films, and PET-MAD relaxed them, and then, with every mass set to 25 u, melted the middle of the stack at 5000 K, held it at 3200 K for 4.5 ps, cooled it to 1400 K in 9 ps and then to 100 K, and relaxed it. r²SCAN at 500 eV (PAW, Γ point, dipole correction) then relaxed it for up to 12 steps, towards 0.12 eV/Å. Atoms tagged 0 stayed where the potentials put them, and those tagged 2 moved as one body. The undoped stacks' and crystalline oxides' values were calculated beforehand in the DFT code, with the same PAW files. A threshold shift is the vacuum step of a blank, which is the same stack with a layer of HfO₂, less this stack's.", "check_against_measurements": "This method missed its check: for six elements, differences between mean shifts were 0.32 V off, where 0.25 was allowed and predicting no change gives 0.44. That supports a large change's direction, and not its size. The other quantities are unchecked. No measured shift was compared for Ce. No measured shift was compared for Pb.", "limits": "There is no silicon channel, gate metal or fixed charge, and the layer was put at the interface by hand. The potentials have no explicit long-range electrostatics. PET-MAD's energies favour large dipoles more than r²SCAN's do, so it probably exaggerates differences between layers. The slab's free faces can set its gap. The melt's height is fixed by an assumed volume for each oxide, which the added thickness mostly repeats.", "note": "This is one small glass. Its step scatters from glass to glass by 0.6 to 1.2 V, depending on the layer, so only the mean of many is a prediction. A state's shares are as the DFT code divides it among the atoms, and another division would give other shares.", "zero_of_the_shifts": "The blank only adds HfO₂ to HfO₂, which should shift nothing, yet its vacuum step lies 0.26 ± 0.05 V from that of the stack with no layer, for an unknown cause. So the zero of these shifts is unsure by about that much, and those from the blank were mostly more negative than the measured ones.", "threshold_shift_of_all_cells_V": {"mean": -0.707, "standard_error": 0.065, "cells": 122, "mean_from_the_stack_with_no_layer": -0.448}, "r2SCAN": {"vacuum_step_hafnia_less_silica_eV": -1.645, "slab_gap_eV": 1.529, "highest_filled_state_shares": {"Si": 0.03, "O": 0.73, "Hf": 0.0, "Pb": 0.22, "Ce": 0.01}, "lowest_empty_state_shares": {"Si": 0.0, "O": 0.03, "Hf": 0.0, "Pb": 0.0, "Ce": 0.97}, "threshold_shift_V": -0.437, "largest_force_left_eV_per_angstrom": 0.495, "dopants": {"Ce": {"effective_coordination_number": 4.89, "oxygen_bond_angstrom": 2.232, "share_of_its_oxygens_on_Si": 0.45, "share_of_its_oxygens_on_Hf": 0.55}, "Pb": {"effective_coordination_number": 2.93, "oxygen_bond_angstrom": 2.337, "share_of_its_oxygens_on_Si": 0.81, "share_of_its_oxygens_on_Hf": 0.31}}, "Si_O_Si_bridges": 40, "oxygens_on_one_Si": 16, "O_O_bonds": 0}, "structure_from_the_learned_potentials": {"cell_angstrom": [10.5, 10.5, 30.0], "elements": "Si Si Si O O Si O Si O O O O O Si O Si O Si O O O Si O O Si O O O O O Si Si Si O Si Si O Si O O O O Si O Si O O O O O Si Si O O O Si Si O O O Si O O Si O O O O O O O O Hf O O O Hf O O O O O O O O O O O Hf Hf O O O O Hf O Hf Hf Hf Hf Hf O O O O Hf O Hf O Hf Hf O O O O Hf O O Hf O Hf Hf Hf O O Hf Hf O Hf Hf O O O O Hf O O O O O O O O O Pb Pb Pb Ce O O O Pb O O O Pb O O Ce Pb O O", "tags": "100000100111101010100010000011111100110000011010001111111110111101101000122212212212222111111221112121211212122211211122211221112212212111221221111111111111111111", "positions_angstrom": [[3.074, 8.922, 13.442], [4.351, 6.326, 9.002], [2.448, 8.462, 8.153], [2.838, 4.144, 6.313], [7.627, 9.33, 5.455], [5.653, 1.527, 7.902], [5.028, 0.884, 9.21], [7.677, 0.293, 6.15], [6.146, 0.677, 6.583], [8.359, 7.137, 12.616], [6.432, 7.506, 14.468], [3.981, 6.211, 10.582], [4.303, 7.98, 17.055], [7.079, 5.138, 6.255], [7.372, 9.132, 11.121], [1.261, 4.443, 6.563], [1.876, 3.67, 10.559], [0.442, 7.311, 6.504], [4.039, 10.366, 11.241], [1.574, 8.473, 6.769], [0.241, 3.421, 5.762], [9.214, 2.897, 6.078], [4.583, 5.387, 13.115], [8.537, 1.519, 5.419], [8.112, 7.9, 6.085], [5.745, 7.101, 8.843], [7.882, 7.853, 7.706], [10.353, 6.924, 7.954], [7.23, 4.911, 13.635], [3.874, 10.337, 13.771], [0.227, 7.349, 9.516], [8.258, 7.835, 11.136], [7.59, 6.491, 13.9], [0.61, 5.962, 10.23], [7.291, 6.694, 8.695], [4.309, 4.074, 6.991], [5.483, 1.707, 12.723], [8.05, 6.213, 16.593], [3.362, 9.729, 8.501], [4.557, 2.524, 7.304], [8.149, 4.062, 5.694], [8.451, 0.153, 7.567], [8.473, 1.536, 8.436], [9.758, 8.123, 10.555], [3.642, 0.257, 9.719], [7.405, 5.312, 7.847], [1.461, 8.374, 9.423], [3.285, 7.091, 8.067], [7.002, 2.208, 8.505], [9.685, 7.836, 5.651], [4.112, 0.882, 12.539], [9.459, 2.343, 11.018], [7.858, 6.552, 10.175], [2.108, 6.096, 12.588], [9.325, 2.41, 15.213], [9.484, 0.93, 15.845], [1.866, 2.154, 11.133], [9.076, 1.229, 9.882], [9.782, 3.742, 10.235], [4.376, 4.826, 8.426], [3.633, 6.356, 12.198], [4.051, 7.895, 12.641], [2.903, 1.974, 12.365], [0.682, 4.43, 9.767], [0.984, 4.418, 8.182], [2.36, 1.235, 9.875], [3.755, 4.867, 16.765], [9.368, 2.627, 7.676], [0.591, 0.654, 16.101], [7.318, 6.586, 5.521], [1.026, 5.926, 5.925], [5.529, 4.662, 6.066], [1.541, 9.772, 20.496], [3.913, 6.344, 22.759], [6.4, 1.098, 24.518], [3.913, 9.843, 22.76], [6.26, 2.832, 20.46], [6.443, 6.344, 22.561], [1.196, 6.34, 22.582], [5.225, 4.574, 20.944], [6.4, 4.595, 24.515], [3.601, 1.09, 24.579], [5.206, 1.075, 20.927], [8.84, 8.092, 24.581], [1.155, 4.59, 24.538], [6.4, 8.1, 24.511], [9.17, 2.837, 22.767], [2.833, 9.615, 18.813], [6.57, 10.012, 20.409], [4.194, 8.008, 19.091], [5.658, 8.094, 20.747], [0.046, 4.597, 20.959], [10.207, 2.848, 19.028], [6.442, 9.851, 22.557], [2.452, 6.341, 24.162], [8.192, 7.676, 17.314], [1.57, 6.377, 20.476], [9.378, 4.787, 19.239], [10.288, 1.089, 23.061], [9.339, 0.907, 19.212], [7.693, 9.842, 24.146], [0.442, 8.175, 17.113], [1.197, 9.842, 22.581], [5.086, 2.81, 18.822], [2.532, 1.131, 20.392], [2.452, 2.839, 24.161], [6.522, 5.695, 16.402], [10.285, 4.588, 23.064], [8.375, 6.654, 19.752], [7.693, 6.342, 24.148], [2.452, 9.841, 24.162], [9.17, 9.84, 22.765], [0.148, 8.119, 20.808], [0.259, 9.949, 18.905], [6.445, 2.84, 22.559], [1.324, 2.854, 20.367], [2.8, 8.157, 14.897], [5.341, 10.003, 18.855], [7.693, 2.838, 24.147], [3.6, 8.091, 24.578], [5.031, 4.593, 23.042], [3.84, 4.641, 18.771], [6.602, 6.141, 20.449], [1.197, 2.835, 22.579], [3.916, 2.842, 22.763], [9.687, 8.074, 18.8], [3.854, 1.072, 18.829], [2.541, 4.528, 20.468], [5.03, 8.095, 23.04], [5.033, 1.093, 23.041], [5.362, 6.193, 18.93], [1.156, 8.092, 24.539], [8.839, 4.588, 24.579], [2.486, 2.919, 18.535], [10.286, 8.091, 23.064], [7.628, 4.271, 20.095], [0.047, 1.065, 20.948], [8.709, 6.397, 15.103], [1.157, 1.093, 24.538], [8.843, 1.088, 24.58], [7.648, 1.362, 20.199], [9.17, 6.341, 22.769], [3.599, 4.593, 24.576], [8.29, 9.499, 19.523], [1.979, 2.623, 16.269], [0.564, 7.346, 13.458], [6.993, 9.33, 16.145], [4.563, 6.453, 15.532], [8.739, 10.238, 15.013], [8.718, 0.911, 17.318], [0.37, 1.819, 11.651], [7.461, 0.282, 12.693], [0.246, 6.264, 18.942], [3.268, 0.877, 16.928], [8.232, 2.412, 12.039], [6.072, 3.947, 11.897], [2.766, 8.094, 20.773], [1.633, 9.179, 12.811], [1.954, 9.405, 16.691], [7.368, 3.38, 15.453], [8.799, 4.959, 17.304], [2.864, 6.461, 18.878]]}, "structure_after_r2SCAN": {"cell_angstrom": [10.5, 10.5, 30.0], "elements": "Si Si Si O O Si O Si O O O O O Si O Si O Si O O O Si O O Si O O O O O Si Si Si O Si Si O Si O O O O Si O Si O O O O O Si Si O O O Si Si O O O Si O O Si O O O O O O O O Hf O O O Hf O O O O O O O O O O O Hf Hf O O O O Hf O Hf Hf Hf Hf Hf O O O O Hf O Hf O Hf Hf O O O O Hf O O Hf O Hf Hf Hf O O Hf Hf O Hf Hf O O O O Hf O O O O O O O O O Pb Pb Pb Ce O O O Pb O O O Pb O O Ce Pb O O", "tags": "100000100111101010100010000011111100110000011010001111111110111101101000122212212212222111111221112121211212122211211122211221112212212111221221111111111111111111", "positions_angstrom": [[3.475, 8.836, 13.517], [4.351, 6.326, 9.002], [2.448, 8.462, 8.153], [2.838, 4.144, 6.313], [7.627, 9.33, 5.455], [5.653, 1.527, 7.902], [5.074, 0.849, 9.208], [7.677, 0.293, 6.15], [6.146, 0.677, 6.583], [8.751, 7.127, 12.557], [6.881, 7.277, 14.428], [3.968, 6.132, 10.557], [5.053, 7.529, 16.988], [7.079, 5.138, 6.255], [7.386, 9.057, 11.256], [1.261, 4.443, 6.563], [1.913, 3.706, 10.598], [0.442, 7.311, 6.504], [3.993, 10.299, 11.186], [1.574, 8.473, 6.769], [0.241, 3.421, 5.762], [9.214, 2.897, 6.078], [4.666, 5.332, 13.016], [8.537, 1.519, 5.419], [8.112, 7.9, 6.085], [5.745, 7.101, 8.843], [7.882, 7.853, 7.706], [10.353, 6.924, 7.954], [7.394, 4.873, 13.131], [4.275, 10.29, 13.686], [0.245, 7.345, 9.495], [8.361, 7.818, 11.123], [7.942, 6.278, 13.698], [0.565, 5.961, 10.244], [7.291, 6.694, 8.695], [4.309, 4.074, 6.991], [5.622, 1.661, 12.437], [8.551, 5.708, 16.38], [3.362, 9.729, 8.501], [4.557, 2.524, 7.304], [8.149, 4.062, 5.694], [8.451, 0.153, 7.567], [8.473, 1.536, 8.436], [9.736, 8.224, 10.381], [3.663, 0.262, 9.682], [7.405, 5.312, 7.847], [1.503, 8.342, 9.444], [3.285, 7.091, 8.067], [7.002, 2.208, 8.505], [9.685, 7.836, 5.651], [4.242, 0.838, 12.432], [9.558, 2.257, 11.06], [7.856, 6.56, 10.184], [2.186, 6.174, 12.633], [10.035, 2.017, 14.969], [10.078, 0.56, 15.659], [1.968, 2.168, 11.116], [9.032, 1.227, 9.908], [9.836, 3.679, 10.295], [4.376, 4.826, 8.426], [3.695, 6.354, 12.17], [4.23, 7.886, 12.434], [3.02, 1.935, 12.339], [0.696, 4.426, 9.783], [0.984, 4.418, 8.182], [2.452, 1.324, 9.805], [4.303, 4.389, 16.66], [9.368, 2.627, 7.676], [1.168, 0.283, 16.013], [7.318, 6.586, 5.521], [1.026, 5.926, 5.925], [5.529, 4.662, 6.066], [2.18, 9.307, 20.326], [4.609, 5.867, 22.591], [7.096, 0.621, 24.35], [4.609, 9.367, 22.593], [6.951, 2.361, 20.29], [7.139, 5.868, 22.393], [1.892, 5.863, 22.414], [5.911, 4.089, 20.788], [7.096, 4.119, 24.347], [4.297, 0.614, 24.411], [5.892, 0.606, 20.764], [9.536, 7.615, 24.413], [1.851, 4.114, 24.37], [7.096, 7.624, 24.343], [9.866, 2.36, 22.599], [3.492, 9.157, 18.683], [7.258, 9.547, 20.236], [4.852, 7.543, 18.994], [6.337, 7.626, 20.594], [0.704, 4.14, 20.777], [10.877, 2.383, 18.849], [7.138, 9.374, 22.389], [3.148, 5.864, 23.994], [8.786, 7.189, 17.063], [2.207, 5.914, 20.303], [10.036, 4.316, 19.017], [10.984, 0.612, 22.894], [10.004, 0.446, 19.003], [8.389, 9.366, 23.978], [0.994, 7.721, 16.83], [1.893, 9.366, 22.413], [5.745, 2.343, 18.682], [3.196, 0.666, 20.258], [3.148, 2.363, 23.993], [7.012, 5.246, 16.21], [10.981, 4.112, 22.896], [9.036, 6.191, 19.557], [8.389, 5.865, 23.98], [3.148, 9.365, 23.994], [9.865, 9.363, 22.597], [0.799, 7.654, 20.623], [0.921, 9.467, 18.689], [7.141, 2.364, 22.391], [1.982, 2.396, 20.203], [3.567, 7.976, 14.927], [6.007, 9.548, 18.713], [8.389, 2.362, 23.98], [4.296, 7.614, 24.41], [5.727, 4.117, 22.874], [4.497, 4.171, 18.65], [7.283, 5.658, 20.282], [1.893, 2.359, 22.411], [4.612, 2.366, 22.595], [10.309, 7.581, 18.558], [4.521, 0.616, 18.707], [3.205, 4.073, 20.331], [5.726, 7.618, 22.872], [5.728, 0.617, 22.874], [6.017, 5.714, 18.802], [1.852, 7.616, 24.371], [9.535, 4.112, 24.411], [3.139, 2.457, 18.419], [10.982, 7.615, 22.896], [8.304, 3.803, 19.91], [0.709, 0.576, 20.762], [9.085, 5.81, 14.809], [1.852, 0.616, 24.371], [9.538, 0.611, 24.412], [8.334, 0.882, 20.027], [9.866, 5.864, 22.601], [4.295, 4.116, 24.409], [8.938, 9.036, 19.266], [2.636, 2.244, 16.132], [0.738, 7.378, 13.751], [7.58, 8.971, 16.149], [5.099, 6.066, 15.483], [9.293, 9.877, 14.85], [9.316, 0.56, 17.139], [0.496, 1.716, 11.595], [7.427, 0.08, 12.811], [0.906, 5.799, 18.741], [3.891, 0.454, 16.817], [8.454, 2.274, 12.227], [5.956, 3.986, 11.642], [3.415, 7.633, 20.642], [1.921, 9.198, 13.316], [2.488, 9.09, 16.617], [8.131, 2.963, 14.552], [9.391, 4.562, 17.132], [3.522, 6.01, 18.737]]}, "run_times": ["melt and quench of 2 cells with the learned potential PET-MAD, 64 runs (162 atoms): 2,190 to 7,304 s each on 4 vCPUs (AMD EPYC, Intel Xeon).", "r²SCAN relaxation, 128 runs (162 atoms): 320 to 14,587 s each on 16 vCPUs (AMD EPYC, Intel Xeon).", "HSE06 single point, 3 runs (162 atoms): 591 to 923 s each on 16 vCPUs (AMD EPYC)."]}